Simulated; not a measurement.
{"formula": "KLiPuSe3", "space_group": "Cmcm", "property": "band gap", "method": {"name": "HSE06, without phonons or spin–orbit coupling", "program": "dft", "known_error": "We have no test on such magnets, and in our tests on four magnetic dioxides of actinides HSE06 missed the measured gap by 0.3 eV on average."}, "notes": ["Whether the gap is direct is judged in the zone of the magnetic cell, which is twice as large as the crystal's primitive cell and folds its bands.", "Spin–orbit coupling, which is left out, splits a partly filled f shell, and may change this gap markedly.", "The remaining notes are on the crystal's structure and ground state.", "A partly filled 5f shell has several states in r²SCAN, and a calculation can end in one that is up to 0.1 eV per atom above the lowest, with another gap and another ranking of the magnetic orders.", "r²SCAN puts the filled 5f levels of plutonium too high and the empty ones too low, so the real gap may be much wider than r²SCAN's.", "r²SCAN+rVV10 can choose the wrong magnetic order, or give one to a crystal that really has none."], "caution": "The crystal's structure or ground state is in some doubt; see the notes after the results.", "values": {"band_gap_eV": 1.03, "gap_type": "indirect", "least_direct_gap_eV": 1.3, "band_gap_with_spin_orbit_eV": null}, "structure": {"cell": {"a": 4.237, "b": 13.899, "c": 10.843}, "sites": [["K", "4c", 0, 0.2574, 0.25], ["Li", "4c", 0, 0.5372, 0.25], ["Pu", "4a", 0, 0, 0], ["Se", "4c", 0, 0.9392, 0.25], ["Se", "8f", 0, 0.3716, 0.5517]], "relaxed_in": "r²SCAN+rVV10", "starting_structure": "a calculated one from the Open Quantum Materials Database"}, "ground_state": {"method": "r²SCAN+rVV10", "program": "dft", "energy_above_hull_meV_per_atom": 17, "band_gap_eV": 0.41, "band_gap_with_spin_orbit_eV": 0.31, "magnetic_order": "antiferromagnetic", "kind_of_order_is_decided_in_this_method": false}, "notes_on_the_results": {"notes": ["HSE06 with spin–orbit coupling isn't set up here for magnets. The change that the coupling makes in r²SCAN+rVV10 would leave a gap of 0.93 eV, but what it does to this partly filled shell there needn't hold in HSE06.", "The remaining notes are on the crystal's structure and ground state.", "The ground state's moments on plutonium are the spins alone, without the orbital moments that spin–orbit coupling brings. The real moments on plutonium, and their order, may be quite different, or they may vanish.", "The magnetic order is undecided, since the lowest states are too close to rank with confidence.", "The ground state's band edges weren't searched for again with spin–orbit coupling, so its gap with that may be too wide.", "A run with spin–orbit coupling can settle in several states, so it was started both afresh and from the saved density of a run without the coupling. The two ended 3 meV per Pu atom apart, which is too close to rank. The values with the coupling are those of the start from the density, and the fresh start had a gap of 0.58 eV. These starts can't rule out a still lower state. Each run that read the density was on the DFT code, and its time includes a repeat of the run that saved it."]}, "run_times": {"this_property": ["HSE06 single point with band energies, 2 runs (24 atoms, 12 k-points, bands at 5 k-points, spin-polarised): 16 to 26 min each on 32 vCPUs (Intel Xeon).", "PBEsol+U single point, 2 runs (24 atoms, 6 k-points, spin-polarised): 53 s to 1.9 min each on 4 vCPUs (Intel Xeon).", "PBEsol+U search for the lowest filling of the orbitals (24 atoms, 6 k-points, spin-polarised, light settings): 16 min on 4 vCPUs (Intel Xeon).", "Together these used 23 vCPU-hours."]}}